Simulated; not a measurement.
{"formula": "Sr2Ir3O8", "space_group": "C2/m", "property": "effective masses", "method": {"name": "r²SCAN without spin–orbit coupling or phonons, as the bare bands' conductivity masses, averaged over each edge's carriers at 300 K", "program": "The DFT code and BoltzTraP2 26.3.1", "known_error": "We have no test on magnets or on bands as narrow as its holes', whose masses depend strongly on the functional, and whose real carriers often hop as small polarons."}, "notes": ["A carrier's mass is the harmonic mean over directions.", "The distance to the next band is the least at one k-point, among the states within 0.1 eV of the edge.", "The masses are averaged over magnetic domains.", "Spin–orbit coupling on its heavy atoms can change the masses markedly.", "The moments are held in their order, which a real crystal may have lost at 300 K. Another order, even of nearly the same energy, can halve or double a heavy mass.", "The remaining notes are on the crystal's structure and ground state.", "The ground state's two gaps alone don't show whether spin–orbit coupling has inverted the bands.", "The magnetic orders were compared without spin–orbit coupling, which is strong on Ir, and can change which is lowest.", "r²SCAN can choose the wrong magnetic order, or give one to a crystal that really has none."], "caution": "Some of these results are doubtful; see the notes after them.", "values": {"electron_mass_mₑ": 2.7, "electron_masses_by_direction_mₑ": {"along b": 1.6, "at 2° from c": 2.3, "at 2° from the normal to the bc plane": 24}, "electron_density_of_states_mass_mₑ": 5.4, "effective_density_of_conduction_states_at_300_K_per_cm3": 3.1e+20, "distance_to_the_next_conduction_band_of_its_spin_eV": 0.13, "hole_mass_mₑ": 3.6, "hole_masses_by_direction_mₑ": {"along b": 2.1, "at 2° from c": 4.1, "at 2° from the normal to the bc plane": 8.6}, "hole_density_of_states_mass_mₑ": 4.8, "effective_density_of_valence_states_at_300_K_per_cm3": 2.6e+20, "distance_to_the_next_valence_band_of_its_spin_eV": 0.16}, "structure": {"cell": {"a": 11.358, "b": 6.361, "c": 5.391, "beta": 110.76}, "sites": [["Sr", "4i", 0.2801, 0, 0.8325], ["Ir", "2a", 0, 0, 0], ["Ir", "4h", 0, 0.2546, 0.5], ["O", "4i", 0.0918, 0, 0.4088], ["O", "4i", 0.4013, 0, 0.5409], ["O", "8j", 0.097, 0.2189, 0.8868]], "relaxed_in": "r²SCAN", "starting_structure": "a calculated one from the Alexandria database"}, "ground_state": {"method": "r²SCAN", "program": "dft", "energy_above_hull_meV_per_atom": 27, "magnetic_order": "antiferromagnetic"}, "notes_on_the_results": {"notes": ["The gap of these bands, 0.23 eV, is well under HSE06's, 1.43, but HSE06 can overstate the gaps of such compounds, so either may be the nearer.", "The real crystal may be a metal, without these band edges.", "The magnetic cell is twice as large as the crystal's primitive cell. That folds the bands, so the next band can be the same one, brought from another wavevector.", "The remaining notes are on the crystal's structure and ground state.", "In its magnetic order, a distortion strains the crystal by up to 0.9% and shifts atoms by up to 0.04 Å, which is averaged out in the structure that is given.", "Without a U, the gap in r²SCAN of a compound with moments on an open d shell can be several times too narrow."]}, "run_times": {"this_property": ["r²SCAN single point with band energies, 6 runs (26 atoms, 256 k-points, spin-polarised): from 65 s (bands at 2 k-points) to 1.9 min (bands at 82 k-points) on 16 vCPUs, summing to 9.3 min.", "BoltzTraP2, band interpolation and Boltzmann transport (26 atoms, 16 bands, 597 irreducible k-points): 11 s on 4 vCPUs (AMD EPYC).", "Together these used 2.5 vCPU-hours."]}}